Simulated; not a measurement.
{"formula": "K2Na4Be2O5", "space_group": "P4_2/mnm", "property": "effective masses", "method": {"name": "r²SCAN without spin–orbit coupling or phonons, as the bare bands' conductivity masses, averaged over each edge's carriers at 300 K", "program": "The DFT code and BoltzTraP2 26.3.1", "known_error": "We have no test on bands as narrow as its holes', whose masses depend strongly on the functional, and whose real carriers often hop as small polarons, while in our tests the electrons' masses of 12 semiconductors were 8% off HSE06's."}, "notes": ["A carrier's mass is the harmonic mean over directions.", "The distance to the next band is the least at one k-point, among the states within 0.1 eV of the edge.", "Coordinates of k are in the reciprocal axes of the conventional cell.", "The remaining notes are on the crystal's structure and ground state.", "The gap in r²SCAN is typically 20 to 30% too narrow, by our tests."], "structure": {"cell": {"a": 5.923, "c": 9.948}, "sites": [["K", "4f", 0.32, 0.32, 0], ["Na", "4d", 0, 0.5, 0.25], ["Na", "4e", 0, 0, 0.2256], ["Be", "4g", 0.1873, 0.8127, 0], ["O", "2a", 0, 0, 0], ["O", "8j", 0.2257, 0.2257, 0.3619]], "relaxed_in": "r²SCAN", "starting_structure": "a calculated one from the Materials Project"}, "values": {"electron_mass_mₑ": 0.45, "electron_masses_by_direction_mₑ": {"in the ab plane": 0.44, "along c": 0.49}, "electron_density_of_states_mass_mₑ": 0.45, "effective_density_of_conduction_states_at_300_K_per_cm3": 7.5e+18, "conduction_bottom_at": "Γ", "distance_to_the_next_conduction_band_eV": 1.28, "hole_mass_mₑ": 9.0, "hole_masses_by_direction_mₑ": {"in the ab plane": 6.6, "along c": 33}, "hole_density_of_states_mass_mₑ": 21, "effective_density_of_valence_states_at_300_K_per_cm3": 2.4e+21, "valence_top_at": "near k = (0.35, 0.06, 0)", "distance_to_the_next_valence_band_eV": 0.0}, "ground_state": {"method": "r²SCAN", "program": "dft", "energy_above_hull_meV_per_atom": 0, "magnetic_order": "none"}, "run_times": {"this_property": ["r²SCAN single point with band energies, 5 runs (26 atoms, 36 k-points): from 6 s (bands at 24 k-points) to 23 s (bands at 320 k-points) on 16 vCPUs (AMD EPYC), summing to 78 s.", "r²SCAN single point with band energies, 2 runs (26 atoms, 36 k-points): 12 s (bands at 1 k-point) and 18 s (bands at 19 k-points) on 4 vCPUs (AMD EPYC).", "BoltzTraP2, band interpolation and Boltzmann transport (26 atoms, 7 bands, 307 irreducible k-points): 9 s on 4 vCPUs (AMD EPYC).", "Together these used 23 vCPU-minutes."]}}